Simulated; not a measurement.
{"formula": "Y4As2PSe", "space_group": "P2/m", "property": "electric field gradients and quadrupole couplings", "method": {"name": "r²SCAN", "program": "dft", "known_error": "In our tests on 74 crystals, 83 quadrupole couplings of various elements lay typically 10% from the measured ones, and within 25% four times in five, though small ones can be far off."}, "notes": ["The gradients are for atoms at rest. Vzz is the tensor's principal value of largest size. A coupling is the size of eQVzz/h, for the isotope's tabulated quadrupole moment Q (Stone, IAEA, INDC(NDS)-0833, 2021). A site's number counts its element's sites in the structure's order."], "caution": "Some of these results are doubtful; see the notes after them.", "structure": {"cell": {"a": 7.056, "b": 4.082, "c": 7.072, "beta": 109.4}, "sites": [["Y", "2m", 0.2514, 0, 0.7575], ["Y", "2n", 0.2454, 0.5, 0.2405], ["As", "1a", 0, 0, 0], ["As", "1f", 0, 0.5, 0.5], ["P", "1e", 0.5, 0.5, 0], ["Se", "1g", 0.5, 0, 0.5]], "relaxed_in": "r²SCAN", "starting_structure": "a calculated one from the Alexandria database"}, "values": {"sites": {"Y1": {"Vzz_1e21_V_per_m2": 2.5, "asymmetry": 0.01}, "Y2": {"Vzz_1e21_V_per_m2": -2.8, "asymmetry": 0.14}, "As1": {"Vzz_1e21_V_per_m2": 0.92, "asymmetry": 0.58, "Vzz_axis": "at 47° to its shortest bond (to Y)", "isotope": "75As", "quadrupole_coupling_size_MHz": 6.93, "highest_NQR_line_MHz": 3.65}, "As2": {"Vzz_1e21_V_per_m2": 1.15, "asymmetry": 0.0, "Vzz_axis": "along a", "isotope": "75As", "quadrupole_coupling_size_MHz": 8.64, "highest_NQR_line_MHz": 4.32}, "P": {"Vzz_1e21_V_per_m2": 0.42, "asymmetry": 0.98}, "Se": {"Vzz_1e21_V_per_m2": -1.45, "asymmetry": 0.65}}}, "ground_state": {"method": "r²SCAN", "program": "dft", "energy_above_hull_meV_per_atom": 10, "magnetic_order": "none"}, "notes_on_the_results": {"notes": ["At As1, a coarser mesh of k-points changes the gradient by 5%.", "At As2, a coarser mesh of k-points changes the gradient by 7%.", "By Löwdin's projections, As1's p orbital along the axis of Vzz holds 1.36 electrons, and the two across it 1.36 each on average; As2's p orbital along the axis of Vzz holds 1.37 electrons, and the two across it 1.37 each on average. These counts move charge from anions to cations, so they compare only between sites with like neighbours, and to about 0.03 electron. In our tests an imbalance of under 0.2 electron followed the gradient poorly.", "At Y1, Y2, P and Se, a coarser mesh of k-points may change the gradient by up to a quarter, or by 0.04 × 10²¹ V/m² where it is small.", "Where the asymmetry is near 1, Vzz's sign and axis say little."]}, "run_times": {"this_property": ["r²SCAN single point with electric field gradients, 2 runs (8 atoms): 18 s (960 k-points) and 33 s (1,920 k-points) on 16 vCPUs (AMD EPYC).", "r²SCAN single point (8 atoms, 432 k-points): 15 s on 16 vCPUs (AMD EPYC).", "Together these used 18 vCPU-minutes."]}}